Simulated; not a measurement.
{"formula": "Cs2AgSbCl6", "space_group": "Fm-3m", "property": "an insulator's quasiparticle gap, as photoemission measures it", "method": {"name": "a repeat of G₀W₀, starting from the crystal as relaxed in r²SCAN+rVV10", "program": "VASP 6.6.1", "settings": {"start": "r²SCAN"}, "as_run": ["G₀W₀ was repeated only on a coarser k-mesh and with the smaller bases, with no estimate of the repeat's own error. The corrections for finer meshes and for the largest basis are our DFT code's in both results, and are unchecked."], "by_quantity": ["band gap, least direct gap: G₀W₀ from r²SCAN"], "the_first_calculation_in_general": "One step of many-body perturbation theory corrects a starting functional's band edges for screened exchange and correlation. Excitons, phonons and spin–orbit coupling, which usually lower absorption edges, are left out. Started from r²SCAN it averaged 0.1 eV above 24 simple solids' measured gaps, and started from HSE06 0.3, scattering by 0.2. From r²SCAN, shallow filled d levels left gaps too narrow, by 1.4 eV in CuCl and 0.5 in ZnO, probably partly because our basis is incomplete. Our DFT code calculates the quasiparticle levels. Our own scripts extrapolate them in plane waves and k-points, interpolate the corrections onto the crystal's denser bands, and for heavy atoms may estimate spin–orbit coupling from its effect in r²SCAN."}, "notes": ["VASP repeated G₀W₀ from r²SCAN on the ground state's structure, with its own PAW files, on 8 k-points. VASP also repeated the runs that extrapolate the basis, up to a cutoff of 165 eV in the screening, on a coarse mesh. The corrections for finer meshes and higher cutoffs are our DFT code's."], "caution": "Some of these results are doubtful; see the notes after them.", "structure": {"cell": {"a": 10.616}, "sites": [["Cs", "8c", 0.25, 0.25, 0.25], ["Ag", "4a", 0, 0, 0], ["Sb", "4b", 0.5, 0.5, 0.5], ["Cl", "24e", 0.2512, 0, 0]], "relaxed_in": "r²SCAN+rVV10", "starting_structure": "a measured one from the Crystallography Open Database"}, "values": {"band_gap_by_G₀W₀_from_r²SCAN_in_eV": 2.72, "least_direct_gap_by_G₀W₀_from_r²SCAN_in_eV": 3.87, "excess_of_the_least_direct_gap_over_the_band_gap_by_G₀W₀_from_r²SCAN_in_eV": 1.15}, "notes_on_the_results": {"notes": ["Band gap by G₀W₀: 2.72 eV with VASP's runs in place of those of our DFT code, against 2.70 from our DFT code alone. The least direct gap is 3.87 eV, against 3.87.", "G₀W₀ was repeated only on a coarser k-mesh and with the smaller bases, with no estimate of the repeat's own error. The corrections for finer meshes and for the largest basis are our DFT code's in both results, and are unchecked."]}, "run_times": {"this_calculation": ["VASP, G₀W₀@r²SCAN quasiparticle energies with their ground state, 3 runs (10 atoms): from 2.3 min (1 k-point, 736 bands, 100 eV screening cutoff) to 11 min (2×2×2 k-mesh, 736 bands, 100 eV screening cutoff) on 16 vCPUs, summing to 16 min.", "VASP, G₀W₀@r²SCAN quasiparticle energies with their ground state (10 atoms, 1 k-point, 1,500 bands, 165 eV screening cutoff): 3.8 min on 60 vCPUs (Intel Xeon).", "Together these used 8.2 vCPU-hours."]}}